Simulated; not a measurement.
{"formula": "Ca4BiNTe", "space_group": "Cmcm", "property": "Seebeck coefficient against doping and temperature", "of": {"carriers": "electrons"}, "method": {"name": "Boltzmann equation at a constant relaxation time, on HSE06's bands with spin–orbit coupling, as our own script fitted them to its levels and r²SCAN's", "program": "The DFT code and BoltzTraP2 26.3.1", "known_error": "In our tests on 16 doped crystals with gaps under 1 eV in r²SCAN, it missed 66 measured coefficients by 20 μV/K in the median, and nine in ten by under 70."}, "notes": ["BoltzTraP2 interpolated the bands from 125 k-points that symmetry leaves distinct, and misses further points near the edges by about 2 meV.", "Each mass is that of one parabolic band with as many electrons and the same conductivity or Seebeck coefficient. Those are of the electrons alone, and count the undoped crystal's own among them.", "The values without an axis are for grains of all orientations side by side.", "While one sign of carrier conducts, the coefficient depends on how the relaxation time changes with energy, and not on its length. The second set of values has scattering in proportion to the density of states, which in doped crystals missed measurements by more, nearly always falling short, and sometimes had the wrong sign.", "Doping only moves the Fermi level in the static crystal's bands, which is crude at 10²¹ per cm³. Phonon drag and polarons are left out, and whether the crystal can be so doped or so heated isn't calculated.", "The remaining notes are on the crystal's structure and ground state.", "Without spin–orbit coupling, the gap in r²SCAN+rVV10 of a compound of Pb, Bi or Po can be far wider than the real one, as it is in PbTe and Bi₂Te₃.", "With spin–orbit coupling a gap in r²SCAN+rVV10 is usually too narrow, so it needn't be nearer the real one than the gap without."], "caution": "Some of these results are doubtful; see the notes after them.", "values": {"net_doping_per_cm3": [1e+18, 1e+19, 1e+20, 1e+21], "seebeck_coefficient_microvolt_per_K": {"300 K": [-358, -172, -51, null], "600 K": [-451, -258, -97, null], "900 K": [-493, -314, -141, null]}, "seebeck_coefficient_with_scattering_by_density_of_states_microvolt_per_K": {"300 K": [-306, -126, -25, null], "600 K": [-394, -203, -51, null], "900 K": [-430, -251, -80, null]}, "seebeck_coefficient_by_axis_microvolt_per_K": {"a": {"300 K": [-358, -174, -51, null], "600 K": [-452, -259, -95, null], "900 K": [-498, -312, -138, null]}, "b": {"300 K": [-363, -178, -59, null], "600 K": [-463, -270, -112, null], "900 K": [-475, -328, -154, null]}, "c": {"300 K": [-356, -170, -49, null], "600 K": [-448, -254, -95, null], "900 K": [-493, -311, -140, null]}}, "conductivity_over_relaxation_time_1e18_per_ohm_m_s": {"300 K": [0.092, 0.89, 7.5, null], "600 K": [0.083, 0.82, 7.1, null], "900 K": [0.077, 0.74, 6.6, null]}, "conductivity_over_relaxation_time_by_axis_1e18_per_ohm_m_s": {"a": {"300 K": [0.12, 1.2, 10, null], "600 K": [0.11, 1.1, 9.5, null], "900 K": [0.1, 0.99, 8.7, null]}, "b": {"300 K": [0.029, 0.28, 2.7, null], "600 K": [0.028, 0.27, 2.6, null], "900 K": [0.028, 0.27, 2.6, null]}, "c": {"300 K": [0.13, 1.2, 9.6, null], "600 K": [0.11, 1.1, 9.0, null], "900 K": [0.1, 0.97, 8.4, null]}}, "undoped_seebeck_coefficient_microvolt_per_K": {"600 K": -5, "900 K": -12}, "undoped_seebeck_coefficient_with_scattering_by_density_of_states_microvolt_per_K": {"600 K": 108, "900 K": 14}, "undoped_seebeck_coefficient_by_axis_microvolt_per_K": {"a": {"600 K": -299, "900 K": -190}, "b": {"600 K": 531, "900 K": 355}, "c": {"600 K": -111, "900 K": -86}}, "undoped_conductivity_over_relaxation_time_1e18_per_ohm_m_s": {"600 K": 0.00051, "900 K": 0.016}, "undoped_conductivity_over_relaxation_time_by_axis_1e18_per_ohm_m_s": {"a": {"600 K": 0.00052, "900 K": 0.017}, "b": {"600 K": 0.00041, "900 K": 0.012}, "c": {"600 K": 0.00061, "900 K": 0.019}}, "undoped_carriers_of_each_sign_per_cm3": {"600 K": 3100000000000000.0, "900 K": 1.1e+17}, "fermi_level_above_the_conduction_band_bottom_eV": {"300 K": [-0.04, 0.03, 0.2, null], "600 K": [-0.14, -0.02, 0.18, null], "900 K": [-0.27, -0.08, 0.15, null]}, "conductivity_mass_in_electron_masses": {"300 K": [0.31, 0.32, 0.37, null], "600 K": [0.34, 0.35, 0.4, null], "900 K": [0.37, 0.38, 0.43, null]}, "seebeck_mass_in_electron_masses": {"300 K": [0.35, 0.35, 0.37, null], "600 K": [0.36, 0.36, 0.37, null], "900 K": [0.38, 0.38, 0.4, null]}, "highest_power_factor_over_relaxation_time_1e10_W_per_m_K2_s": {"300 K": 2.8, "600 K": 9.1, "900 K": 19}, "doping_at_that_power_factor_per_cm3": {"300 K": 2e+19, "600 K": 6e+20, "900 K": 6e+20}, "seebeck_coefficient_at_that_power_factor_microvolt_per_K": {"300 K": -129, "600 K": -57, "900 K": -81}, "with_a_coefficient_of_at_least_100_microvolt_per_K": {"highest_power_factor_over_relaxation_time_1e10_W_per_m_K2_s": {"600 K": 7.3, "900 K": 13}, "doping_at_that_power_factor_per_cm3": {"600 K": 5e+19, "900 K": 2e+20}, "seebeck_coefficient_at_that_power_factor_microvolt_per_K": {"600 K": -144, "900 K": -100}}, "gap_of_these_bands_eV": 0.87}, "structure": {"cell": {"a": 6.768, "b": 15.988, "c": 6.774}, "sites": [["Ca", "4c", 0, 0.0943, 0.25], ["Ca", "4c", 0, 0.4029, 0.25], ["Ca", "8d", 0.25, 0.25, 0], ["Bi", "4c", 0, 0.8936, 0.25], ["N", "4c", 0, 0.2515, 0.25], ["Te", "4c", 0, 0.6067, 0.25]], "relaxed_in": "r²SCAN+rVV10", "starting_structure": "a calculated one from the Alexandria database"}, "ground_state": {"method": "r²SCAN+rVV10", "program": "dft", "energy_above_hull_meV_per_atom": 28, "magnetic_order": "none"}, "notes_on_the_results": {"notes": ["The bands are r²SCAN's, corrected by a fit to HSE06's own levels at 38 k-points. Near the edges the fit misses a point that is left out of it by about 6 meV, on average.", "The bands have a gap of 0.87 eV, against a gap of 0.60 eV in r²SCAN with spin–orbit coupling.", "Within 0.3 eV of their bottom, the conduction bands have minima at the zone-boundary point k = (0, 1, 0) (one valley). Here k is in the reciprocal axes of the conventional cell. Valleys with a barrier of under 15 meV between them count as one.", "The undoped crystal's own electrons and holes change the coefficient by 10 μV/K or more up to 10¹⁸ per cm³ at 900 K, and the second set's often at heavier doping and lower temperature too. Those values hang on the gap, and on giving electrons and holes the same relaxation time.", "The undoped values hang on the gap, and the coefficient above all on the assumption that electrons and holes have the same relaxation time. At 600 and 900 K the two sets disagree even in its sign, so the bands alone don't settle it. At 600 K they hold only for a perfect crystal, since a real one's defects can outnumber so few carriers. At 300 K the gap is too wide for the sums to give them.", "A null Seebeck coefficient at one doping is where the Fermi level would lie over 0.5 eV beyond the gap, which wasn't calculated.", "The highest power factor is sought among the dopings of 10¹⁷ to 10²¹ per cm³ that give the coefficient the carriers' own sign, and leave the Fermi level within 0.5 eV of the gap. At 600 and 900 K it is still rising at one of those limits. At 600 and 900 K its coefficient is under 100 μV/K in size, so the carriers' own conduction of heat would leave a poor thermoelectric."]}, "run_times": {"this_property": ["r²SCAN single point, 2 runs (14 atoms): 10 s (36 k-points) and 19 s (120 k-points) on 4 vCPUs (AMD EPYC).", "r²SCAN single point with band energies (14 atoms, 72 k-points, bands at 82 k-points): 17 s on 16 vCPUs (AMD EPYC).", "r²SCAN single point with band energies, 2 runs (14 atoms, 72 k-points): 21 s (bands at 7 k-points) and 26 s (bands at 16 k-points) on 4 vCPUs (AMD EPYC).", "r²SCAN+SOC single point with band energies, 5 runs (14 atoms, 75 k-points): from 12 s (bands at 4 k-points) to 89 s (bands at 68 k-points) on 16 vCPUs, summing to 4.2 min.", "Gaussian-process model of a hybrid's correction to the bands, 3 runs: 1 s each on 4 vCPUs (Intel Xeon), summing to 3 s.", "HSE06+SOC single point with band energies, 5 runs (14 atoms, 3×3×3 k-mesh, bands at 6 k-points, light settings): 60 s to 2.5 min each on 32 vCPUs, summing to 9.2 min.", "BoltzTraP2, band interpolation and Boltzmann transport (14 atoms, 7 bands, 125 irreducible k-points): 2 s on 4 vCPUs (Intel Xeon).", "BoltzTraP2, band interpolation and search for valleys (14 atoms, 7 bands, 125 irreducible k-points): 2 s on 4 vCPUs (Intel Xeon).", "Together these used 6.2 vCPU-hours."]}}